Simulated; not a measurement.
{"formula": "Na2AgPbF6", "space_group": "R3", "property": "plasma frequency and Fermi velocity", "method": {"name": "r²SCAN", "program": "The DFT code and BoltzTraP2 26.3.1", "known_error": "In our tests on 28 metals, its plasma frequencies missed the measured ones by 13% in the median and were mostly too high, most of all in the magnets Fe and FeSn, at 1.7 and 2.6 times the measured."}, "notes": ["BoltzTraP2 interpolated the bands from 226 irreducible k-points. The sums over the Fermi surface are at 300 K, without spin–orbit coupling. The plasma frequency is Drude's, unscreened. All electrons are taken to have one mean free path λ, which isn't calculated. Correlations that make electrons heavier are left out."], "caution": "The crystal's structure or ground state is in some doubt; see the notes after the results.", "structure": {"cell": {"a": 5.866, "c": 15.359}, "sites": [["Na", "3a", 0, 0, 0], ["Na", "3a", 0, 0, 0.5001], ["Ag", "3a", 0, 0, 0.2097], ["Pb", "3a", 0, 0, 0.711], ["F", "9b", 0.0362, 0.6623, 0.7725], ["F", "9b", 0.0441, 0.3779, 0.2757]], "relaxed_in": "r²SCAN", "starting_structure": "a calculated one from the Alexandria database"}, "values": {"plasma_frequency_eV": 1.78, "rms_fermi_velocity_1e5_m_per_s": 2.59, "resistivity_times_mean_free_path_1e-16_ohm_m2": 40.4, "lowest_plasma_frequency_eV": 1.7, "highest_plasma_frequency_eV": 1.93, "resistivity_times_mean_free_path_along_best_axis_1e-16_ohm_m2": 34.8, "resistivity_times_mean_free_path_along_worst_axis_1e-16_ohm_m2": 44.0}, "ground_state": {"method": "r²SCAN", "program": "dft", "energy_above_hull_meV_per_atom": 65, "magnetic_order": "none"}, "notes_on_the_results": {"notes": ["The plasma frequency is 1.70 eV in the ab plane and 1.93 along c, with a root mean square of 1.78. On their own k-mesh, these sums have 0.28 states per eV and atom at the Fermi level.", "The resistivity times λ is 44.0 × 10⁻¹⁶ Ω m² in the ab plane and 34.8 along c, with a harmonic mean of 40.4.", "The remaining notes are on the crystal's structure and ground state.", "In our runs, under 1% of the halogen-rich crystals that began from a measured structure were metals without moments. So the real crystal may distort, split its valences or take moments, and have a gap, though HSE06 seldom opened one in such a metal's own structure."]}, "run_times": {"this_property": ["r²SCAN single point with band energies, 3 runs (10 atoms, 7×7×7 k-mesh): from 5 s (bands at 90 k-points) to 9 s (bands at 320 k-points) on 16 vCPUs (AMD EPYC), summing to 21 s.", "BoltzTraP2, band interpolation and Boltzmann transport, 2 runs (10 atoms, 2 bands): 2 s (90 irreducible k-points) and 2 s (226 irreducible k-points) on 4 vCPUs (AMD EPYC).", "Together these used 5.9 vCPU-minutes."]}}